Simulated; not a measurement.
{"formula": "CsCuPuTe3", "space_group": "Cmcm", "property": "orbital make-up of the electronic states", "method": {"name": "r²SCAN+rVV10, with Löwdin's projections of the states", "program": "our DFT code", "known_error": "In our tests on 61 crystals, our DFT code and VASP agreed within 0.05 eV on a centre and 1 point on a share nine times in ten, but another choice of orbitals often changes a share by 10 to 60% of itself, and typically moves a centre by 0.1 eV, or by 0.3 for an early metal's d and 0.7 for a metal's p."}, "notes": ["Our DFT code projects the states on free atoms' orbitals, made orthogonal by Löwdin's method, and our own script averages over energy, so counts and shares are approximate.", "A shell's centre is the mean energy of the middle 80% of its filled states, over all its element's atoms, and its marks are the means around their 10% and 90% points. Its count includes its share of the bonds, so a formally empty shell has one too.", "Energies are from the valence-band top, and states are counted down to −12 eV, or −17 for Cs 5p, Pu 6d, Te 5s and Te 5p. A shell may have gaps between its marks, so its centre is a mean and needn't be a level. Weight in a distant band can pull a mark far out, and the centre too.", "In reality the 5f states of Pu are much changed by spin–orbit coupling and by correlation, which are left out, so their figures are only a rough guide.", "The shares of the highest filled and the lowest empty state are means over any states that are degenerate with them. Those within 0.3 eV can differ, since a flatter band nearby can outweigh that state.", "The rest of the states lies in shells that aren't named, such as most elements' outer s, or in no orbital, as between the atoms. Most metals' empty p shells aren't projected on, so their neighbours' counts and shares take in part of that weight.", "The empty d shell of Cs isn't projected on, so the other atoms' shares take in part of that weight.", "The d shell of Pu is wide enough to take in part of the neighbours' states, so its weight in the filled states can be too high.", "These states are calculated without spin–orbit coupling, which would split Cs 5p and Te 5p, and could mix or swap the make-up of the band edges.", "The remaining notes are on the crystal's structure and ground state.", "A partly filled 5f shell has several states in r²SCAN, and a calculation can end in one that is up to 0.1 eV per atom above the lowest, with another gap and another ranking of the magnetic orders.", "The ground state's band edges weren't searched for again with spin–orbit coupling, so its gap with that may be too wide. The ground state's two gaps alone don't show whether spin–orbit coupling has inverted the bands.", "r²SCAN+rVV10 can choose the wrong magnetic order, or give one to a crystal that really has none."], "caution": "The crystal's structure or ground state is in some doubt; see the notes after the results.", "structure": {"cell": {"a": 4.388, "b": 16.599, "c": 11.419}, "sites": [["Cs", "4c", 0, 0.2574, 0.25], ["Cu", "4c", 0, 0.5346, 0.25], ["Pu", "4a", 0, 0, 0], ["Te", "4c", 0, 0.9425, 0.25], ["Te", "8f", 0, 0.3788, 0.5603]], "relaxed_in": "r²SCAN+rVV10", "starting_structure": "a calculated one from the Alexandria database"}, "values": {"filled_shells": {"Cs 5p": {"electrons_per_atom": 6.0, "centre_eV": -8.54, "lower_mark_eV": -8.8, "upper_mark_eV": -8.4}, "Cu 3d": {"electrons_per_atom": 9.8, "centre_eV": -2.13, "lower_mark_eV": -3.0, "upper_mark_eV": -0.8}, "Pu 6d": {"electrons_per_atom": 2.5, "centre_eV": null, "lower_mark_eV": null, "upper_mark_eV": -1.0}, "Pu 5f": {"electrons_per_atom": 5.2, "centre_eV": -1.32, "lower_mark_eV": -2.1, "upper_mark_eV": -0.4}, "Te 5s": {"electrons_per_atom": 1.7, "centre_eV": -10.55, "lower_mark_eV": -11.1, "upper_mark_eV": -8.4}, "Te 5p": {"electrons_per_atom": 4.5, "centre_eV": -2.02, "lower_mark_eV": -3.6, "upper_mark_eV": -0.5}}, "shares_within_0.3_eV_of_the_valence_band_top_percent": {"Pu 5f": 42, "Te 5p": 40, "Cu 3d": 13, "Pu 6d": 3, "the rest": 2}, "shares_within_0.3_eV_of_the_conduction_band_bottom_percent": {"Pu 5f": 79, "Te 5p": 14, "Cu 3d": 3, "Pu 6d": 2, "the rest": 1}, "shares_of_the_highest_filled_state_percent": {"Te 5p": 62, "Cu 3d": 21, "Pu 5f": 16, "the rest": 1}, "shares_of_the_lowest_empty_state_percent": {"Pu 5f": 97, "Te 5p": 2}}, "ground_state": {"method": "r²SCAN+rVV10", "program": "our DFT code", "energy_above_hull_meV_per_atom": 0, "magnetic_order": "antiferromagnetic"}, "notes_on_the_results": {"notes": ["Part of Pu 6d lies far down, among the s bands, which pull its lower mark down to −10.6 eV, and can pull its centre too, which comes out at −3.57 eV, so neither is given as a value.", "The highest energy at which Cs 5p holds most of the states is −8.36 eV, and the next band begins 3.70 eV above that.", "The remaining notes are on the crystal's structure and ground state.", "The ground state's moments on plutonium are the spins alone, without the orbital moments that spin–orbit coupling brings. The real moments on plutonium, and their order, may be quite different, or they may vanish.", "In r²SCAN+rVV10, a gap as narrow as this crystal's is often half the real one, or less."]}, "run_times": {"this_property": ["Our DFT code, r²SCAN+rVV10 single point with density of states (24 atoms, 63 k-points, 260-point k-mesh for the density of states, spin-polarised): 6.8 min on 16 vCPUs (Intel Xeon)."]}}